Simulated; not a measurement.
{"formula": "CsLi2BS3", "space_group": "Pnma", "property": "electric field gradients and quadrupole couplings", "method": {"name": "r²SCAN", "program": "dft", "known_error": "In our tests on 74 crystals, 83 quadrupole couplings of various elements lay typically 10% from the measured ones, and within 25% four times in five, though small ones can be far off."}, "notes": ["The gradients are for atoms at rest. Vzz is the tensor's principal value of largest size. A coupling is the size of eQVzz/h, for the isotope's tabulated quadrupole moment Q (Stone, IAEA, INDC(NDS)-0833, 2021). A site's number counts its element's sites in the structure's order.", "The remaining notes are on the crystal's structure and ground state.", "The gap in r²SCAN is typically 20 to 30% too narrow, by our tests."], "caution": "Some of these results are doubtful; see the notes after them.", "values": {"sites": {"Cs": {"Vzz_1e21_V_per_m2": 5.83, "asymmetry": 0.54, "isotope": "133Cs", "quadrupole_coupling_size_MHz": 0.483, "highest_NQR_line_MHz": 0.1}, "Li": {"Vzz_1e21_V_per_m2": 0.1, "asymmetry": 0.99, "isotope": "7Li", "quadrupole_coupling_size_MHz": 0.096, "highest_NQR_line_MHz": 0.056}, "B": {"Vzz_1e21_V_per_m2": 2.4, "asymmetry": 0.13, "Vzz_axis": "at 90° to its shortest bond (to S)", "isotope": "11B", "quadrupole_coupling_size_MHz": 2.35, "highest_NQR_line_MHz": 1.18}, "S1": {"Vzz_1e21_V_per_m2": 8.74, "asymmetry": 0.51, "isotope": "33S", "quadrupole_coupling_size_MHz": 14.7, "highest_NQR_line_MHz": 7.65}, "S2": {"Vzz_1e21_V_per_m2": -8.95, "asymmetry": 0.96, "isotope": "33S", "quadrupole_coupling_size_MHz": 15.0, "highest_NQR_line_MHz": 8.59}}}, "structure": {"cell": {"a": 10.023, "b": 8.005, "c": 8.074}, "sites": [["Cs", "4c", 0.0053, 0.25, 0.0578], ["Li", "8d", 0.1319, 0.038, 0.5356], ["B", "4c", 0.3316, 0.25, 0.846], ["S", "4c", 0.4596, 0.25, 0.0106], ["S", "8d", 0.23, 0.549, 0.2749]], "relaxed_in": "r²SCAN", "starting_structure": "a measured one from the Crystallography Open Database"}, "ground_state": {"method": "r²SCAN", "program": "dft", "energy_above_hull_meV_per_atom": 0, "magnetic_order": "none"}, "notes_on_the_results": {"notes": ["Among the atoms of B, Vzz lies along 2 different directions.", "By Löwdin's projections, B's p orbital along the axis of Vzz holds 0.64 electrons, and the two across it 0.84 each on average. These counts move charge from anions to cations, so they compare only between sites with like neighbours, and to about 0.03 electron. In our tests such counts followed large changes of a gradient, but not always those of about 10%.", "Where the asymmetry is near 1, Vzz's sign and axis say little."]}, "run_times": {"this_property": ["r²SCAN single point with electric field gradients (28 atoms, 72 k-points): 12 s on 16 vCPUs (AMD EPYC).", "r²SCAN single point (28 atoms, 72 k-points): 13 s on 16 vCPUs (AMD EPYC).", "Together these used 6.7 vCPU-minutes."]}}